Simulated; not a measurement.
{"formula": "C10H16Cl4CoN6O2", "space_group": "C2/c", "property": "orbital make-up of the electronic states", "method": {"name": "r²SCAN+rVV10, with Löwdin's projections of the states", "program": "our DFT code", "known_error": "In our tests on 61 crystals, our DFT code and VASP agreed within 0.05 eV on a centre and 1 point on a share nine times in ten, but another choice of orbitals often changes a share by 10 to 60% of itself, and typically moves a centre by 0.1 eV, or by 0.3 for an early metal's d and 0.7 for a metal's p."}, "notes": ["Our DFT code projects the states on free atoms' orbitals, made orthogonal by Löwdin's method, and our own script averages over energy, so counts and shares are approximate.", "A shell's centre is the mean energy of the middle 80% of its filled states, over all its element's atoms, and its marks are the means around their 10% and 90% points. Its count includes its share of the bonds, so a formally empty shell has one too.", "Energies are from the valence-band top, and states are counted down to −12 eV. A shell may have gaps between its marks, so its centre is a mean and needn't be a level. Weight in a distant band can pull a mark far out, and the centre too.", "The shares of the highest filled and the lowest empty state are means over any states that are degenerate with them. Those within 0.3 eV can differ, since a flatter band nearby can outweigh that state.", "The rest of the states lies in shells that aren't named, such as most elements' outer s, or in no orbital, as between the atoms. Most metals' empty p shells aren't projected on, so their neighbours' counts and shares take in part of that weight.", "The remaining notes are on the crystal's structure and ground state.", "Without a U, the gap in r²SCAN+rVV10 of a compound with moments on an open d shell can be several times too narrow.", "r²SCAN+rVV10 can choose the wrong magnetic order, or give one to a crystal that really has none."], "caution": "Some of these results are doubtful; see the notes after them.", "values": {"filled_shells": {"Co 3d": {"electrons_per_atom": 7.3, "centre_eV": -2.12, "lower_mark_eV": -4.3, "upper_mark_eV": -0.1}, "C 2p": {"electrons_per_atom": 2.4, "centre_eV": -6.54, "lower_mark_eV": -9.8, "upper_mark_eV": -3.2}, "O 2p": {"electrons_per_atom": 4.6, "centre_eV": -4.43, "lower_mark_eV": -7.8, "upper_mark_eV": -2.4}, "N 2p": {"electrons_per_atom": 3.2, "centre_eV": -6.61, "lower_mark_eV": -10.4, "upper_mark_eV": -2.2}, "H 1s": {"electrons_per_atom": 0.5, "centre_eV": -7.09, "lower_mark_eV": -10.0, "upper_mark_eV": -4.7}, "Cl 3p": {"electrons_per_atom": 5.6, "centre_eV": -2.67, "lower_mark_eV": -4.1, "upper_mark_eV": -1.3}}, "shares_within_0.3_eV_of_the_valence_band_top_percent": {"Co 3d": 79, "Cl 3p": 19, "the rest": 1}, "shares_within_0.3_eV_of_the_conduction_band_bottom_percent": {"Co 3d": 50, "C 2p": 25, "N 2p": 11, "Cl 3p": 8, "H 1s": 1, "the rest": 5}, "shares_of_the_highest_filled_state_percent": {"Co 3d": 79, "Cl 3p": 19, "the rest": 1}, "shares_of_the_lowest_empty_state_percent": {"Co 3d": 51, "C 2p": 23, "N 2p": 11, "Cl 3p": 8, "the rest": 7}, "other_spins_edge_below_the_valence_band_top_eV": 0.84, "other_spins_edge_above_the_conduction_band_bottom_eV": 0.18, "top_and_bottom_have_opposite_spins": false}, "structure": {"cell": {"a": 12.494, "b": 7.828, "c": 17.575, "beta": 108.93}, "sites": [["Co", "4e", 0, 0.0644, 0.25], ["C", "8f", 0.0642, 0.2594, 0.0507], ["C", "8f", 0.0918, 0.4656, 0.1584], ["C", "8f", 0.2191, 0.0779, 0.0447], ["C", "8f", 0.2133, 0.3564, 0.8804], ["C", "8f", 0.2422, 0.2662, 0.1552], ["O", "8f", 0.034, 0.3046, 0.4797], ["N", "8f", 0.1122, 0.1399, 0.014], ["N", "8f", 0.1352, 0.3252, 0.1219], ["N", "8f", 0.2551, 0.0344, 0.5027], ["H", "8f", 0.0203, 0.4201, 0.1754], ["H", "8f", 0.0605, 0.1031, 0.9575], ["H", "8f", 0.0663, 0.4302, 0.6152], ["H", "8f", 0.1278, 0.4007, 0.8527], ["H", "8f", 0.1596, 0.5082, 0.211], ["H", "8f", 0.1657, 0.4151, 0.4749], ["H", "8f", 0.2049, 0.0803, 0.4484], ["H", "8f", 0.2098, 0.1769, 0.7878], ["Cl", "8f", 0.0539, 0.0941, 0.6616], ["Cl", "8f", 0.1541, 0.2088, 0.3248]], "relaxed_in": "r²SCAN+rVV10", "starting_structure": "a measured one from the Crystallography Open Database"}, "ground_state": {"method": "r²SCAN+rVV10", "program": "our DFT code", "energy_above_hull_meV_per_atom": 146, "magnetic_order": "ferromagnetic", "kind_of_order_is_decided_in_this_method": false}, "notes_on_the_results": {"notes": ["What a shell has below the lowest energy that is counted, as in the 2s bands of N, O and F, is left out, so its count can be short. That limit may run through a band here, so the marks and centres of N 2p may depend on it.", "The remaining notes are on the crystal's structure and ground state.", "The magnetic order is undecided, since the lowest states are too close to rank with confidence. The spins lie 7.4 Å or more apart and hardly couple, so they would be paramagnetic at all but the lowest temperatures.", "The gap depends on the order: in r²SCAN+rVV10 and on the same k-points, another state, with opposed spins and no net moment, has a gap that is 0.06 eV wider."]}, "run_times": {"this_property": ["Our DFT code, r²SCAN+rVV10 single point with density of states (78 atoms, 4×4×4 k-mesh, 9×9×9 k-mesh for the density of states, spin-polarised): 6.5 min on 16 vCPUs (AMD EPYC)."]}}